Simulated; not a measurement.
{"formula": "Sr2Nb2O7", "space_group": "Cmc2_1", "property": "band gap under pressure", "method": {"name": "r²SCAN, from cells of slightly less and more volume with the shape and atoms relaxed, at 0 K", "program": "dft", "known_error": "In our tests of r²SCAN on nine mostly stiff crystals without moments, the gap's dE/d ln V was on average 1.0 eV from the measured one and its dE/dP 7 meV per GPa, though a soft crystal's error per GPa can be many times that."}, "notes": ["The remaining notes are on the crystal's structure and ground state.", "In a wide-gap oxide of Ti, V, Nb, Ta, Mo or W, the gap in r²SCAN is typically 0 to 15% below the measured edge of absorption, by our tests."], "caution": "Some of these results are doubtful; see the notes after them.", "structure": {"cell": {"a": 3.961, "b": 26.88, "c": 5.736}, "sites": [["Sr", "4a", 0, 0.0515, 0], ["Sr", "4a", 0, 0.2078, 0.4339], ["Nb", "4a", 0, 0.3383, 0.4677], ["Nb", "4a", 0, 0.4419, 0.9989], ["O", "4a", 0, 0.0486, 0.5265], ["O", "4a", 0, 0.1508, 0.0029], ["O", "4a", 0, 0.2855, 0.6798], ["O", "4a", 0, 0.3001, 0.2056], ["O", "4a", 0, 0.3895, 0.7947], ["O", "4a", 0, 0.4073, 0.3027], ["O", "4a", 0, 0.4924, 0.752]], "relaxed_in": "r²SCAN", "starting_structure": "a measured one from the Crystallography Open Database"}, "values": {"gap_slope_with_pressure_meV_per_GPa": 7.8, "gap_slope_with_log_volume_eV": -0.78, "least_direct_gap_slope_with_log_volume_eV": null, "hydrostatic_bulk_modulus_GPa": 99.5}, "ground_state": {"method": "r²SCAN", "program": "dft", "energy_above_hull_meV_per_atom": 0, "band_gap_eV": 3.21, "magnetic_order": "none"}, "notes_on_the_results": {"notes": ["With 2% less and more volume (steps of 0.02 in ln V), and the shape and atoms relaxed, the pressure changes by +2.07 and −1.91 GPa, which is a bulk modulus of 99.5 GPa. Each 1% of volume changes a by 0.08%, b by 0.60% and c by 0.31%.", "The r²SCAN gap changes by +12 meV when squeezed and by −19 meV when stretched, so dE/d ln V is −0.78 eV and dE/dP is 7.8 meV per GPa. The two sides differ, so that slope is rough.", "The least direct gap changes by +22 meV when squeezed and by −33 meV when stretched. Those make no single slope. The squeezed side alone gives a dE/d ln V of −1.12 eV and the stretched side −1.65, and neither counts as a result.", "A slope of under 1 eV in the volume is within the method's error, so even its sign is unsure."]}, "run_times": {"this_property": ["r²SCAN relaxation in a fixed cell, 8 runs (22 atoms, 160 k-points): from 36 s (3 steps) to 5.1 min (11 steps) on 16 vCPUs, summing to 16 min.", "r²SCAN single point with band energies, 3 runs (22 atoms, 40 k-points, bands at 33 k-points): 12 to 21 s each on 16 vCPUs, summing to 48 s.", "Together these used 4.4 vCPU-hours."]}}